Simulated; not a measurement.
{"formula": "InGa3Sn3", "space_group": "R-3", "property": "relaxed structure and formation energy", "method": {"name": "r²SCAN", "program": "dft", "known_error": "On alloys and other crystals with few anions or none in our tests, it missed measured formation enthalpies by 0.05 eV per atom and volumes by 1.5% on average. Its competing phases and elements may have used any of our builds. Put on one zero, their energies agreed within 0.13 meV per atom in nine of ten, but about one magnetic run in fifty ended in another state."}, "notes": ["The values with spin–orbit coupling rest on a further run, with no atom moved. All the others leave it out.", "The hull is built from a list of measured and predicted phases of these elements, in the same method. Most of those were relaxed by a learned potential and then loosely by DFT, which in a few left the potential's cell as it was.", "The states at the Fermi level are averaged over about 0.1 eV.", "The formation energy is relative to tetragonal In, α-Ga and grey Sn.", "Our list of phases has no other structure of this formula, so none was compared.", "r²SCAN puts grey tin, the reference for Sn, about 0.1 eV per atom too far below white tin, the metal (against the real difference in Mehl et al., arXiv:2010.07168). So a metal's formation energy can be about 0.1 eV too high for each Sn atom, as our fit to measured intermetallics also finds, with a wide scatter. That changes its energy above the hull only where elemental Sn is a competing phase."], "structure": {"cell": {"a": 6.276, "c": 29.594}, "sites": [["In", "6c", 0, 0, 0.1678], ["Ga", "18f", 0.0057, 0.2483, 0.5544], ["Sn", "18f", 0.0043, 0.4152, 0.3782]], "relaxed_in": "r²SCAN", "before_relaxation": {"source": "a calculated one from the Alexandria database", "space_group": "R-3", "cell": {"a": 6.674, "c": 27.034}, "sites": [["In", "6c", 0, 0, 0.175], ["Ga", "18f", 0.0353, 0.2522, 0.5498], ["Sn", "18f", 0.0174, 0.4343, 0.379]]}}, "values": {"formation_energy_eV_per_atom": 0.136, "energy_above_hull_meV_per_atom": 136, "cohesive_energy_eV_per_atom": 2.82, "band_gap_eV": 0.0, "states_at_fermi_level_per_eV_per_atom": 0.42, "unenhanced_sommerfeld_coefficient_mJ_per_K2_per_mol_of_atoms": 1.0, "density_g_per_cm3": 6.71, "volume_Å3_per_atom": 24.04, "magnetic_order": "none", "formation_energy_with_spin_orbit_eV_per_atom": 0.139, "band_gap_with_spin_orbit_eV": 0.0, "states_at_fermi_level_with_spin_orbit_per_eV_per_atom": 0.43, "dimensions_of_bonding": 3, "is_polar": false, "nearest_neighbours_Å": {"Ga–Ga": 2.67, "In–Ga": 2.9, "Ga–Sn": 2.93}, "neighbours": {"In": "6 Ga at 2.90 Å [octahedron, angles 76 to 103°]", "Ga": "2 Ga at 2.67 Å, 2 In at 2.90 Å and 3 Sn (1 at 2.93, 1 at 3.00 and 1 at 3.03 Å)", "Sn": "3 Ga (1 at 2.93, 1 at 3.00 and 1 at 3.03 Å) and 6 Sn (2 at 3.24, 2 at 3.27 and 2 at 3.32 Å)"}, "shortest_distances_of_other_pairs_Å": {"In–In": 3.62}, "lowest_mixture_of_other_formulas": [{"formula": "Ga", "share_of_atoms": 0.429}, {"formula": "Sn", "share_of_atoms": 0.429}, {"formula": "In", "share_of_atoms": 0.143}], "energy_above_that_mixture_meV_per_atom": 136}, "notes_on_the_results": {"notes": ["DFT reaches this structure both by itself and after a learned potential has taken the relaxation's first steps. No distortion of lower symmetry was looked for, except any that an order of spins or orbitals brings, so the crystal may be unstable against one.", "No moments survive from a start with parallel spins."]}, "run_times": {"relaxation_and_ground_state": ["The learned potential PET-MAD, first guess at the structure, which DFT may not use (14 atoms): 19 s on 4 vCPUs (Intel Xeon).", "r²SCAN single point, 3 runs (14 atoms): from 9 s (32 k-points, spin-polarised) to 14 s (108 k-points, light settings) on 4 vCPUs, summing to 32 s.", "r²SCAN single point (14 atoms, 108 k-points, spin-polarised, light settings): 6 s on 16 vCPUs (AMD EPYC).", "r²SCAN relaxation, 5 runs (14 atoms): from 8 s (49 k-points, 7 steps) to 17 s (108 k-points, 7 steps) on 16 vCPUs (Intel Xeon), summing to 67 s.", "r²SCAN single point with band energies (14 atoms, 196 k-points, bands at 112 k-points): 43 s on 16 vCPUs (Intel Xeon).", "r²SCAN single point with density of states (14 atoms, 64 k-points, 512-point k-mesh for the density of states): 12 s on 16 vCPUs (Intel Xeon).", "r²SCAN+SOC single point with density of states (14 atoms, 64 k-points, 512-point k-mesh for the density of states): 25 s on 16 vCPUs (Intel Xeon).", "Together these used 44 vCPU-minutes."]}}